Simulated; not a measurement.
{"formula": "Zr2Pt2GaSb", "space_group": "I-42d", "property": "Mössbauer parameters", "of": {"nucleus": "121Sb"}, "method": {"name": "r²SCAN", "program": "dft", "known_error": "In our tests its isomer shifts missed 16 measured ones by 0.5 mm/s on average, and its quadrupole couplings missed 83 measured ones of various elements, three of them Sb's, by 10% in the median."}, "notes": ["The parameters are for atoms at rest. Velocities are for the γ ray of 37.13 keV. The coupling is eQVzz, for the ground level's tabulated quadrupole moment Q of −543 mb (Stone, IAEA, INDC(NDS)-0833, 2021).", "The isomer shift is against InSb, from the density at the nucleus by a straight line that is fitted to the measured shifts of 16 sites. In our tests that line put InSb itself at +0.47 mm/s, and not at zero. How well it ranks similar crystals hasn't been tested.", "Spin–orbit coupling is left out, which can move the gradients at and beside Pt and Sb. In our tests it moved some heavy elements' by next to nothing, and Bi's in Bi₂Se₃ by over half.", "The remaining notes are on the crystal's structure and ground state.", "In an intermetallic compound, boride, carbide or silicide of a transition metal, the gap in r²SCAN can be too wide as well as too narrow.", "With spin–orbit coupling a gap in r²SCAN is usually too narrow, so it needn't be nearer the real one than the gap without."], "values": {"sites": {"Sb": {"isomer_shift_mm_per_s": 2.18, "quadrupole_coupling_mm_per_s": -0.7, "Vzz_1e21_V_per_m2": 1.61, "asymmetry": 0, "Vzz_axis": "along c"}}}, "structure": {"cell": {"a": 6.292, "c": 12.567}, "sites": [["Zr", "8c", 0, 0, 0.2446], ["Pt", "8d", 0.2443, 0.25, 0.125], ["Ga", "4a", 0, 0, 0], ["Sb", "4b", 0, 0, 0.5]], "relaxed_in": "r²SCAN", "starting_structure": "a calculated one from the Open Quantum Materials Database"}, "ground_state": {"method": "r²SCAN", "program": "dft", "energy_above_hull_meV_per_atom": 0, "magnetic_order": "none"}, "notes_on_the_results": {"notes": ["By Löwdin's projections, Sb's valence shell holds 1.56 s and 3.71 p electrons, of which the p orbital along the axis of Vzz holds 1.24 electrons, and the two across it 1.24 each on average. These counts move charge from anions to cations, so they compare only between sites with like neighbours, and to about 0.03 electron. In our tests an imbalance of under 0.2 electron followed the gradient poorly. In a few test crystals an s electron was worth about −19 mm/s of shift, and a p electron +1."]}, "run_times": {"this_property": ["r²SCAN single point with electric field gradients (12 atoms, 147 k-points): 22 s on 4 vCPUs (AMD EPYC).", "r²SCAN single point (12 atoms, 147 k-points): 30 s on 4 vCPUs (AMD EPYC).", "Together these used 3.5 vCPU-minutes."]}}